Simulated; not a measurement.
{"series": "Ti in place of the oxide's cation at the interface, for amorphous HfO₂ between electrodes, by the electrode", "what_changes": "the electrode", "about": "These values are gathered from the members' own records, and the series may have further members that aren't given here. A pair of members is compared in the methods that have both. The methods disagree on it if two put it in opposite orders, each by more than any stated margin, and it's otherwise too close to tell if one is within that margin. Signs are counted likewise. A percentage is null where the mean size is within the margin. Agreement between methods doesn't show that they're right.", "quantities": [{"quantity": "the formation energy at the electrode's Fermi level, with atoms from their elements, in eV"}, {"quantity": "the shift of the electron barrier at the nearer interface, scaled in proportion to 10¹⁴ defects per cm², in eV", "methods_and_checks": ["Plane-wave PAW DFT, with waves that fade out about a cutoff of 510 eV and end at 561, a shifted 2×2×1 k-mesh and 0.2 eV of Gaussian smearing, extrapolated to none. The meta-GGA r²SCAN relaxed all the atoms, and so did the screened hybrid HSE06 for a defect that was put over 3.5 Å into the oxide. The other values, with the meta-GGA LAK's and the GGA PBEsol's, are single points on r²SCAN's structures. Each functional's last run had a search for lower electronic states, and a free spin unless a note says otherwise. A hybrid gives the oxide the widest gap of these, and is the least suited to the metal. Against 10 measured barriers for electrons, in stacks with stoichiometric interfaces, HSE06 was 1.34 eV off on average (42% of their size), mostly too low. That failed our check, as it did no better between like cases than predicting no change. Against 8 measured barriers for electrons, in stacks with oxidised interfaces, HSE06 was 0.80 eV off on average (25% of their size), mostly too low. That failed our check, as it did no better between like cases than predicting no change. A defect's shift of the barrier had the measured sign in 9 of 9 cases in HSE06, as a median over sites, though 7 of those medians were under 0.1 eV. No formation energy or size of a shift was checked. The members also differ in their sites' own bonding. Each stack has its own density, of 6 to 11 × 10¹³ defects per cm², and no energy is corrected to a lone defect."], "members": [{"member": "Ru(0001), 2.8 Å from the electrode's outer plane at interface 1, where Hf108 had five O and three Ru", "note": "In r²SCAN the bonding also changed over 5 Å from the defect (5 bonds), which is particular to this model, and the bands' shifts include that dipole. Atoms there moved by up to 1.3 Å, so in another cell the energy could differ by half an eV or more. The barrier's shift is this form's, and not the defect's in general. In r²SCAN another form, in which no atom has left its site, is 0.34 eV higher, and at this cell's density shifts it by −0.04 eV instead of +0.17. With a free spin HSE06 makes a false magnet of this electrode (0.26 μB on its average atom), so its values here have no spin. In LAK the spins of far atoms differ from the clean stack's, which adds noise to that energy. ", "LAK": 0.17, "PBEsol": 0.13}, {"member": "TiN(001) with 5.2 more O per nm², 2.6 Å from the electrode's outer plane at interface 1, where Hf191 had seven O and one N", "note": "The barrier's shift is this form's, and not the defect's in general. In r²SCAN another form is 0.02 eV higher, and at this cell's density shifts it by −0.17 eV instead of −0.02. In r²SCAN this glass's bands lie about 0.3 eV higher in its middle than near its faces, which a charged defect feels, and which the given edges average out. ", "LAK": -0.02, "PBEsol": -0.02}, {"member": "TiN(001), 2.1 Å from the electrode's outer plane at interface 1, where Hf229 had five O and one N", "note": "The defect's forces on r²SCAN's structure reach 1.0 eV/Å in HSE06, so a relaxation of its own would lower that energy. In HSE06 the spins of far atoms differ from the clean stack's, which adds noise to that energy. ", "LAK": 0.19, "PBEsol": 0.14}, {"member": "Ti₃AlC(001), 2.2 Å from the electrode's outer plane at interface 1, where Hf170 had five O and one Al", "note": "In r²SCAN the bonding also changed over 5 Å from the defect (Hf130–O248), which is particular to this model, and the bands' shifts include that dipole. In r²SCAN and PBEsol the oxide's inner atoms hold a little charge at the Fermi level, in the tails of the electrode's states or in states of their own. With a free spin HSE06 makes a false magnet of this electrode (0.10 μB on its average atom), which its values here include. In HSE06 and LAK the spins of far atoms differ from the clean stack's, which adds noise to that energy.", "LAK": 0.22, "PBEsol": 0.21}], "agreement": {"margin": 0.02, "all methods": {"on_each_member's_sign": {"agree": 3, "disagree": 0, "too_close_to_tell": 1}, "on_each_pair's_order": {"agree": 4, "disagree": 0, "too_close_to_tell": 2}}}}]}